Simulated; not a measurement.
{"formula": "YScMn2Si2", "space_group": "P4mm", "property": "orbital make-up of the electronic states", "method": {"name": "r²SCAN, with Löwdin's projections of the states", "program": "our DFT code", "known_error": "In our tests on 61 crystals, our DFT code and VASP agreed within 0.05 eV on a centre and 1 point on a share nine times in ten, but another choice of orbitals often changes a share by 10 to 60% of itself, and typically moves a centre by 0.1 eV, or by 0.3 for an early metal's d and 0.7 for a metal's p."}, "notes": ["Our DFT code projects the states on free atoms' orbitals, made orthogonal by Löwdin's method, and our own script averages over energy, so counts and shares are approximate.", "A shell's centre is the mean energy of the middle 80% of its filled states, over all its element's atoms, and its marks are the means around their 10% and 90% points. Its count includes its share of the bonds, so a formally empty shell has one too.", "Energies are from the Fermi level, and states are counted down to −12 eV, or −17 for Y 4d, Sc 3d and Si 3p. A shell may have gaps between its marks, so its centre is a mean and needn't be a level. Weight in a distant band can pull a mark far out, and the centre too.", "Densities of states are of both spins, and are converged to about 5%, except beside narrow peaks and in dips. Those at the Fermi level are averaged over about 0.1 eV, so beside a steep edge they take in its tail.", "The rest of the states lies in shells that aren't named, such as most elements' outer s, or in no orbital, as between the atoms. Most metals' empty p shells aren't projected on, so their neighbours' counts and shares take in part of that weight.", "The d shells of Y and Sc are wide enough to take in part of the neighbours' states, so their weight in the filled states and at the Fermi level can be too high.", "The remaining notes are on the crystal's structure and ground state.", "r²SCAN can give a metal moments that are too large, or that the real one lacks, and can choose the wrong order.", "r²SCAN's large moments on Mn made several metals' volumes over 5% too large in our tests."], "values": {"filled_shells": {"Y 4d": {"electrons_per_atom": 2.3, "centre_eV": -2.25, "lower_mark_eV": -6.6, "upper_mark_eV": -0.3}, "Sc 3d": {"electrons_per_atom": 1.8, "centre_eV": -1.76, "lower_mark_eV": -5.4, "upper_mark_eV": -0.2}, "Mn 3d": {"electrons_per_atom": 5.6, "centre_eV": -3.15, "lower_mark_eV": -4.5, "upper_mark_eV": -1.1}, "Si 3p": {"electrons_per_atom": 3.4, "centre_eV": -2.88, "lower_mark_eV": -4.9, "upper_mark_eV": -1.2}}, "states_at_the_fermi_level_per_eV_per_atom": 0.54, "mean_states_per_eV_per_atom_in_ranges_from_the_fermi_level": {"−1.5 to 0 eV": 0.56, "−0.3 to 0 eV": 0.63, "0 to 0.3 eV": 0.59, "0 to 1.5 eV": 0.78}, "shares_at_the_fermi_level_percent": {"Mn 3d": 43, "Sc 3d": 21, "Y 4d": 18, "Si 3p": 8, "the rest": 11}, "states_at_the_fermi_level_per_eV_per_atom_of_its_element": {"Y 4d": 0.57, "Sc 3d": 0.67, "Mn 3d": 0.69, "Si 3p": 0.13}}, "structure": {"cell": {"a": 3.932, "c": 7.008}, "sites": [["Y", "1a", 0, 0, 0], ["Sc", "1b", 0.5, 0.5, 0.3105], ["Mn", "2c", 0.5, 0, 0.6439], ["Si", "1a", 0, 0, 0.4182], ["Si", "1b", 0.5, 0.5, 0.8716]], "relaxed_in": "r²SCAN", "starting_structure": "a calculated one from the Open Quantum Materials Database"}, "ground_state": {"method": "r²SCAN", "program": "our DFT code", "energy_above_hull_meV_per_atom": 33, "magnetic_order": "antiferromagnetic"}, "notes_on_the_results": {"notes": ["Within 1.5 eV of the Fermi level the density of states, per eV and atom and averaged over about 0.1 eV, is highest (1.20) at the upper end of that range. Within 1.5 eV of the Fermi level it is lowest (0.38) at −0.70 eV."]}, "run_times": {"this_property": ["Our DFT code, r²SCAN single point with density of states (6 atoms, 405 k-points, 2,890-point k-mesh for the density of states, spin-polarised): 46 s on 16 vCPUs (AMD EPYC)."]}}